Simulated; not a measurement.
{"formula": "Ba2SrV2O8", "space_group": "R3m", "property": "phonon spectrum", "method": {"name": "harmonic phonons by finite displacements in r²SCAN", "program": "Our DFT code for the forces and phonopy 4.13 for the interpolation, with our own scripts for the force constants and sums", "known_error": "In our tests of r²SCAN, 11 of 136 crystals with a measured structure had an imaginary mode, and in 7 crystals whose lowest mode was at 20i to 73i cm⁻¹, VASP's lay within 9 cm⁻¹ of it."}, "notes": ["The force constants are from frozen waves at 4 distinct wavevectors, on a superlattice that is at least 11 Å across.", "The LO–TO splitting is from Born charges and ε∞ found by perturbation theory in our DFT code with r²SCAN.", "The optical frequencies at Γ are without the shift of the longitudinal modes.", "The zone's boundary is listed only where a wave doubles the cell.", "The dispersion's lines are in the reciprocal axes of the conventional cell, and run from Γ up to the wave that doubles the primitive cell. A point with * is interpolated, which is least sure for the lowest branches, and can make a real mode imaginary. At ζ = 0 the longitudinal modes have their shift for that direction.", "A negative frequency is an imaginary one.", "Wavevectors q are in the reciprocal axes of the conventional cell.", "The remaining notes are on the crystal's structure and ground state.", "In our tests on thirteen oxides of pentavalent V, the gap in r²SCAN was from 13% narrower than the measured one to 30% wider, and more often wider."], "caution": "Some of these results are doubtful; see the notes after them.", "values": {"has_imaginary_modes": true, "most_imaginary_frequency_cm-1": -110, "most_imaginary_at": "Γ", "highest_frequency_cm-1": 935, "optical_frequencies_at_gamma_cm-1": [-110, 48, 48, 74, 74, 117, 117, 118, 132, 132, 146, 149, 162, 170, 170, 191, 191, 201, 327, 327, 352, 352, 364, 364, 378, 386, 386, 428, 791, 791, 809, 809, 822, 842, 861, 883], "highest_longitudinal_frequency_at_gamma_cm-1": 935, "frequencies_at_zone_boundary_cm-1": {"q = (0, 0, 3/2)": [-109, 37, 37, 53, 53, 66, 66, 92, 92, 108, 124, 139, 140, 140, 149, 167, 167, 189, 189, 189, 225, 330, 330, 356, 356, 369, 369, 382, 382, 414, 423, 789, 789, 812, 812, 836, 859, 877, 935], "q = (1/2, 0, 1/2)": [-35, 46, 61, 65, 78, 90, 95, 98, 118, 119, 119, 142, 148, 153, 166, 166, 190, 193, 197, 212, 225, 311, 323, 340, 351, 357, 374, 376, 389, 403, 414, 788, 811, 811, 826, 841, 850, 873, 906], "q = (0, 1/2, 1)": [-33, 45, 68, 69, 72, 84, 84, 107, 114, 116, 138, 141, 142, 154, 160, 169, 191, 192, 196, 210, 232, 318, 338, 347, 349, 356, 364, 376, 377, 393, 414, 789, 810, 811, 837, 845, 856, 877, 897]}, "dispersion_cm-1": {"(ζ, 0, 0)": {"ζ = 0": [-110, 0, 0, 0, 48, 48, 74, 106, 117, 118, 127, 132, 146, 149, 155, 162, 170, 180, 191, 201, 226, 327, 327, 352, 355, 364, 365, 378, 386, 387, 428, 791, 796, 809, 822, 842, 861, 883, 899], "ζ = 3/4*": [-71, 40, 56, 58, 63, 78, 87, 100, 101, 114, 119, 140, 144, 154, 161, 168, 176, 183, 195, 198, 221, 325, 332, 349, 356, 358, 374, 380, 383, 401, 414, 788, 804, 811, 828, 838, 854, 873, 917], "ζ = 3/2": [-33, 45, 68, 69, 72, 84, 84, 107, 114, 116, 138, 141, 142, 154, 160, 169, 191, 192, 196, 210, 232, 318, 338, 347, 349, 356, 364, 376, 377, 393, 414, 789, 810, 811, 837, 845, 856, 877, 897]}, "(ζ, ζ, 0)": {"ζ = 0": [-110, 0, 0, 0, 48, 48, 74, 106, 117, 118, 127, 132, 146, 149, 155, 162, 170, 180, 191, 201, 226, 327, 327, 352, 355, 364, 365, 378, 386, 387, 428, 791, 796, 809, 822, 842, 861, 883, 899], "ζ = 1/3*": [29, 51, 61, 78, 80, 87, 97, 98, 114, 123, 135, 138, 150, 154, 156, 169, 185, 193, 207, 212, 218, 320, 331, 348, 355, 360, 366, 372, 374, 398, 409, 790, 800, 824, 839, 842, 859, 872, 890], "ζ = 1/2": [-33, 45, 68, 69, 72, 84, 84, 107, 114, 116, 138, 141, 142, 154, 160, 169, 191, 192, 196, 210, 232, 318, 338, 347, 349, 356, 364, 376, 377, 393, 414, 789, 810, 811, 837, 845, 856, 877, 897]}, "(0, 0, ζ)": {"ζ = 0": [-110, 0, 0, 0, 48, 48, 74, 74, 117, 117, 119, 132, 132, 146, 149, 170, 170, 187, 191, 191, 242, 327, 327, 352, 352, 364, 364, 386, 386, 400, 428, 791, 791, 809, 809, 839, 856, 876, 935], "ζ = 3/4*": [-110, 24, 24, 49, 49, 68, 71, 71, 104, 104, 121, 137, 137, 147, 149, 169, 169, 188, 190, 190, 235, 329, 329, 355, 355, 365, 365, 385, 385, 405, 427, 790, 790, 810, 810, 837, 858, 876, 935], "ζ = 3/2": [-109, 37, 37, 53, 53, 66, 66, 92, 92, 108, 124, 139, 140, 140, 149, 167, 167, 189, 189, 189, 225, 330, 330, 356, 356, 369, 369, 382, 382, 414, 423, 789, 789, 812, 812, 836, 859, 877, 935]}}, "density_of_states": {"bin_width_cm-1": 50, "percent_of_modes": [4, 13, 14, 16, 5, 0, 7, 15, 3, 0, 0, 0, 0, 0, 0, 3, 10, 5, 2], "percent_imaginary": 2.0}, "mean_frequency_cm-1": null, "zero_point_energy_meV_per_atom": null, "vibrational_entropy_J_per_K_mol_atoms": null, "isochoric_heat_capacity_J_per_K_mol_atoms": null}, "structure": {"cell": {"a": 5.728, "c": 20.931}, "sites": [["Ba", "3a", 0, 0, 0], ["Ba", "3a", 0, 0, 0.2041], ["Sr", "3a", 0, 0, 0.4094], ["V", "3a", 0, 0, 0.6121], ["V", "3a", 0, 0, 0.7957], ["O", "3a", 0, 0, 0.5304], ["O", "3a", 0, 0, 0.8766], ["O", "9b", 0.1628, 0.8372, 0.7687], ["O", "9b", 0.1714, 0.8286, 0.3075]], "relaxed_in": "r²SCAN", "starting_structure": "a calculated one from the Materials Project"}, "ground_state": {"method": "r²SCAN", "program": "our DFT code", "energy_above_hull_meV_per_atom": 9, "magnetic_order": "none"}, "notes_on_the_results": {"notes": ["There are imaginary modes at 4 of the 4 wavevectors that were calculated. The lowest calculated mode is 110i cm⁻¹ at Γ. It has 100% of its kinetic energy on O, and moves the atoms mostly perpendicular to c. O moves furthest. So the crystal would distort at 0 K, unless zero-point motion prevents it. Heat can make such a structure stable, which harmonic phonons can't show.", "The sums over the modes don't count as values, since they need every mode to be real. With every imaginary mode, which is 2.0% of all, taken as a real one of the same size, the sums over the zone give a mean frequency of 334 cm⁻¹, a zero-point energy of 62.1 meV per atom, and at 298 K an entropy of 26.0 and a heat capacity of 19.4 J/(K·mol of atoms). The lowest gap in the spectrum runs from 242 to 311 cm⁻¹."]}, "run_times": {"this_property": ["Our DFT code, r²SCAN single point, 23 runs (13 atoms, 4×4×4 k-mesh): 13 to 25 s each on 4 vCPUs (AMD EPYC), summing to 6.6 min.", "Our DFT code, r²SCAN single point, 59 runs (26 atoms, 32 k-points): 9 to 26 s each on 16 vCPUs, summing to 12 min.", "Our DFT code, r²SCAN DFPT permittivity and Born charges with their ground state (13 atoms, 4×4×4 k-mesh, further k-points of its own for the field's response): 9 s on 16 vCPUs (AMD EPYC).", "phonopy, phonon spectrum and thermal properties from given force constants (13 atoms): 3 s on 4 vCPUs (AMD EPYC).", "phonopy, phonon density of states from given force constants (13 atoms): 2 s on 4 vCPUs (AMD EPYC).", "phonopy, phonon dispersion from given force constants (13 atoms): 1 s on 4 vCPUs (AMD EPYC).", "Together these used 3.6 vCPU-hours."]}}